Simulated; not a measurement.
{"subject": "A step of wet etching: the Ge–Si bond of Ge(SiH₃)(OH)₂–SiH₃, attacked in water by water, helped by ethylenediamine, with 3 further water molecules", "context": "The cluster is a free molecule that stands for one site of SiGe, with no lattice to hold it. The etchant is met in amine etchants and strippers. Clusters and etchants are crossed systematically, so this needn't be a workable etch, and one step's rate isn't a film's etch rate.", "cluster_smiles": "[OH][Ge:1]([OH])([SiH3])[SiH3:2]", "etchant_smiles": "[OH2:3].NCCN", "numbered_atoms": "1 is the centre, 2 leaves it, and 3 or an atom like it attacks. Protons on N, O, S and halogens are free to move, so the names are of the starting forms.", "total_charge": 0, "method": {"search": "A learned potential (OrbMol-v2), with a correction for the solvent that we fitted to DFT, searched at random for the complexes, intermediates and saddles, with protons passing directly or by way of the other molecules. It kept only paths on which the named etchant breaks the named bond, though a water may bind the centre too, and which leave the cluster's other bonds whole. So an attack by another of the molecules, on another bond or on a capping group may be faster. Most of that search ran on a quicker network that we taught to copy the potential, which then refined the lowest. All structures are closed shells, so no path by way of radicals, or of the solid's own electrons and holes, was searched.", "structures_and_vibrations": "B3LYP-D4 in PySCF, in a C-PCM continuum of water with SMD's radii (but at least 2 Å for metals), then converged the lowest candidates, followed each saddle downhill to both its ends by relaxations in short steps, and gave the vibrations, by differences of its forces. Its basis is def2-SVP on H to F, and def2-TZVP on heavier atoms without the main groups' f functions, with diffuse functions on N, chalcogens and halogens. Every structure, vibration and energy here is from DFT or beyond. ", "energies": "Final energies are single points by PySCF, in the def2-TZVPD basis with density fitting, in SMD's continuum of water at 25 °C, with SMD18's radii for Br and I and at least 2 Å for each metal. Elements past Kr have def2's scalar-relativistic core potentials, and there is no other relativity, no spin–orbit coupling and no counterpoise correction. The second continuum is C-PCM, with 1.2 times the van der Waals radii (1.32 Å for H, and at least 2.4 Å for metals) and no surface tensions. The values in a vacuum are on the same structures. There most ions with two or more negative charges don't bind their last electrons, which only the basis holds in. CCSD(T) is a composite estimate of its basis limit in a vacuum, with ωB97M-V's solvation energy added: Hartree–Fock in quadruple zeta, MP2's correlation extrapolated from triple and quadruple zeta (both by PySCF), and Psi4's DLPNO-CCSD(T) less its local MP2 in triple zeta, with its normal cut-offs, but for a tight one on pairs and looser ones on triples. The bases are jun-cc-pV(n+d)Z for H, B to F and Al to Cl, cc-pwCVnZ for the d block, and aug-cc-pwCVnZ less its highest diffuse shell for the heavier p block, with core potentials from Cu on. The d block's outer cores and the heavier p block's d shells are correlated, and other cores are frozen. On 14 small reactions of ours, the local approximation was 0.014 eV (0.6% of their mean size) from canonical CCSD(T) on average, and at most 0.04 eV (3%), and bound every complex a little too weakly.", "charges_and_bond_orders": "Charges, Wiberg's bond orders (both in intrinsic atomic orbitals) and frontier levels are ωB97M-V's in SMD. Atoms are numbered by their lines in that point's own structure, and angles are in degrees.", "free_energies": "A free energy adds to each method's energy the zero-point and thermal terms of a rigid rotor and harmonic oscillator, with Grimme's free-rotor entropy for soft modes, at 1 mol/L. Each state is the lowest arrangement that was found for it, with no symmetry number or entropy of conformers, so values are for one bond. Changes of conformer and of hydrogen bonds, the moves of protons away from an intermediate's centre or within the reactants' and products' complexes, and a metal's uptake of water are all taken to be fast.", "barriers_and_rates": "The barrier is the largest rise in free energy along the path, from the separate reactants, their complex, or any intermediate that is reached before that rise's top. B3LYP-D4, with estimated thermal terms, judges which minima off the path are so reached. But where such a minimum seemed deep enough to raise the barrier, and its way in lay within about 30 kJ/mol of that top, ωB97M-V at 25 °C settles it for all methods. Every method's barrier is along the path that is lowest by ωB97M-V, which needn't be its own lowest. Rates are Eyring's, with no tunnelling or recrossing. The continuum is that of pure water at 25 °C at every temperature, which is a rough stand-in for a hot or concentrated bath, and its own entropy is counted in the energy. Bringing molecules together costs a gas's entropy here, so a barrier from the separate reactants probably grows too fast with temperature, by roughly 15 kJ/mol in 100 K, and these rates give no reliable activation energy."}, "known_errors": "These calculations missed their check against measurements, in every method. On 31 measured rates of molecules in water, ωB97M-V's barriers are 13 kJ/mol (17%) off on average, which is over a hundredfold in rate. It orders 49 of 53 clearly different pairs of molecules' rates rightly, but its differences are about as far off as the measured ones are large. Against 19 etch rates of Si, Ge and their compounds, each taken as one site's barrier, it's 27 kJ/mol (30%) off, and orders only 16 of 21 clear pairs rightly, so it doesn't predict selectivities. Its 22 activation energies are 30 kJ/mol (51%) too low on average. No molecule tested an oxidation, fluoride's attack on Si, or any bond of Si or Ge but Si–O, and nothing tested HfO₂, ZrO₂, a low-k film or any III–V compound but AlN. For bonds of Ge, ωB97M-V rightly makes SiGe slower than Si in TMAH, but with a barrier 40 kJ/mol (46%) too high. That of Ge in H₂O₂ is 57 (83%) too high, which wrongly makes it slower than Si there, though it really etches far faster. Water's own path also runs in such a bath, so a barrier above water's doesn't mean that this etchant slows the step. In our own tests, three new searches in place of the one, with an earlier and less thorough way of following them up, moved 102 barriers by 4 kJ/mol (6%) on average, 13 of them by over 10, and by at most 26. Converging and vibrating the structures again in a triple-zeta basis on every atom moved 21 smaller cases' barriers by 1.2 kJ/mol (1.4%) on average, and by at most 4. The forces leave out the grid's response. Adding it, on a finer grid, moved 34 structures' free energies by 0.3 kJ/mol on average (0.4% of a typical barrier), and by at most 3.", "separate_reactants": {"about": "The zero of every level is the cluster alone at 1 mol/L, and the etchant together with its waters at 1 mol/L, each in the continuum.", "cluster": {"centre": "Ge2", "centre's_charge": 0.85, "centre's_neighbours": [{"atoms": "Ge2–Si5", "group": "SiH₃, which leaves", "length_ang": 2.409, "bond_order": 0.93, "charge": 0.41}, {"atoms": "Ge2–O1", "group": "OH", "length_ang": 1.83, "bond_order": 0.74, "charge": -0.89, "hydrogen_bonds_accepted": 0, "angle_from_the_leaving_atom": 109}, {"atoms": "Ge2–O3", "group": "OH", "length_ang": 1.83, "bond_order": 0.74, "charge": -0.89, "hydrogen_bonds_accepted": 0, "angle_from_the_leaving_atom": 110}, {"atoms": "Ge2–Si4", "group": "SiH₃", "length_ang": 2.398, "bond_order": 0.96, "charge": 0.44, "angle_from_the_leaving_atom": 123}], "highest_filled_eV": -9.511, "lowest_empty_eV": 0.824}, "etchant_with_its_waters": {"molecules": "C₂H₈N₂ + 4 H₂O", "highest_filled_eV": -9.673}}, "mechanism": "associative: the centre takes a new group, and the bond breaks afterwards", "lowest_path_found": [{"point": "the reactants' complex", "molecules": "GeSi₂H₈O₂ + C₂H₈N₂ + 4 H₂O", "free_energy_at_25_C_kJ_per_mol": {"ωB97M-V": 11.3, "PBE0-D3(BJ)": 6.2, "r²SCAN-D4": 4.7, "LC-ωPBE-D3(BJ)": 11.5, "ωB97M-V in C-PCM": 7.6}, "energy_without_thermal_terms_by_ωB97M-V_kJ_per_mol": -52.9, "centre": "Ge2", "centre's_charge": 0.82, "centre's_neighbours": [{"atoms": "Ge2–Si5", "group": "SiH₃, which leaves", "length_ang": 2.397, "bond_order": 0.96, "charge": 0.43}, {"atoms": "Ge2–O1", "group": "OH", "length_ang": 1.821, "bond_order": 0.76, "charge": -0.87, "hydrogen_bonds_accepted": 1, "angle_from_the_leaving_atom": 104}, {"atoms": "Ge2–O3", "group": "OH", "length_ang": 1.827, "bond_order": 0.74, "charge": -0.86, "hydrogen_bonds_accepted": 1, "angle_from_the_leaving_atom": 104}, {"atoms": "Ge2–Si4", "group": "SiH₃", "length_ang": 2.409, "bond_order": 0.94, "charge": 0.41, "angle_from_the_leaving_atom": 123}]}, {"point": "saddle 1", "what": "Between the two ends of its descents, Ge2–O13 forms and H36 moves from O13 to N7.", "unstable_mode_per_cm": "885i", "that_mode_mostly_changes": ["O13–H36", "N7–H36"], "free_energy_at_25_C_kJ_per_mol": {"ωB97M-V": 39.7, "PBE0-D3(BJ)": 35.5, "r²SCAN-D4": 27.5, "LC-ωPBE-D3(BJ)": 40.0, "ωB97M-V in C-PCM": 31.9}, "energy_without_thermal_terms_by_ωB97M-V_kJ_per_mol": -19.3, "note": "By ωB97M-V, with the thermal terms, it lies under a neighbouring minimum, and so is no barrier from that side.", "centre": "Ge2", "centre's_charge": 0.85, "centre's_neighbours": [{"atoms": "Ge2–Si5", "group": "SiH₃, which leaves", "length_ang": 2.393, "bond_order": 0.94, "charge": 0.4}, {"atoms": "Ge2–O1", "group": "OH", "length_ang": 1.823, "bond_order": 0.73, "charge": -0.86, "hydrogen_bonds_accepted": 1, "angle_from_the_leaving_atom": 117}, {"atoms": "Ge2–O3", "group": "OH", "length_ang": 1.919, "bond_order": 0.58, "charge": -0.88, "hydrogen_bonds_accepted": 1, "angle_from_the_leaving_atom": 96}, {"atoms": "Ge2–Si4", "group": "SiH₃", "length_ang": 2.392, "bond_order": 0.94, "charge": 0.41, "angle_from_the_leaving_atom": 126}, {"atoms": "Ge2–O13", "group": "OH", "length_ang": 2.324, "bond_order": 0.24, "charge": -0.87, "hydrogen_bonds_accepted": 1, "angle_from_the_leaving_atom": 83}], "other_changing_bonds": [{"atoms": "N7–H36", "length_ang": 1.258, "bond_order": 0.46}, {"atoms": "O13–H36", "length_ang": 1.249, "bond_order": 0.4}]}, {"point": "intermediate 1", "what": "an adduct", "molecules": "GeSi₂H₉O₃⁻ + C₂H₉N₂⁺ + 3 H₂O", "free_energy_at_25_C_kJ_per_mol": {"ωB97M-V": 42.0, "PBE0-D3(BJ)": 39.6, "r²SCAN-D4": 31.7, "LC-ωPBE-D3(BJ)": 44.1, "ωB97M-V in C-PCM": 36.4}, "energy_without_thermal_terms_by_ωB97M-V_kJ_per_mol": -28.7, "centre": "Ge2", "centre's_charge": 0.87, "centre's_neighbours": [{"atoms": "Ge2–Si5", "group": "SiH₃, which leaves", "length_ang": 2.4, "bond_order": 0.93, "charge": 0.37}, {"atoms": "Ge2–O1", "group": "OH", "length_ang": 1.835, "bond_order": 0.7, "charge": -0.86, "hydrogen_bonds_accepted": 1, "angle_from_the_leaving_atom": 119}, {"atoms": "Ge2–O3", "group": "OH", "length_ang": 1.988, "bond_order": 0.5, "charge": -0.9, "hydrogen_bonds_accepted": 1, "angle_from_the_leaving_atom": 91}, {"atoms": "Ge2–Si4", "group": "SiH₃", "length_ang": 2.399, "bond_order": 0.93, "charge": 0.39, "angle_from_the_leaving_atom": 126}, {"atoms": "Ge2–O13", "group": "OH", "length_ang": 2.079, "bond_order": 0.4, "charge": -0.92, "hydrogen_bonds_accepted": 1, "angle_from_the_leaving_atom": 88}]}, {"point": "saddle 2", "what": "Between the two ends of its descents, Ge2–Si5 breaks.", "unstable_mode_per_cm": "50i", "that_mode_mostly_changes": ["Ge2–Si5"], "free_energy_at_25_C_kJ_per_mol": {"ωB97M-V": 93.7, "PBE0-D3(BJ)": 89.7, "r²SCAN-D4": 90.9, "LC-ωPBE-D3(BJ)": 103.2, "ωB97M-V in C-PCM": 90.2}, "energy_without_thermal_terms_by_ωB97M-V_kJ_per_mol": 35.0, "centre": "Ge2", "centre's_charge": 1.24, "centre's_neighbours": [{"atoms": "Ge2–Si5", "group": "SiH₃, which leaves", "length_ang": 3.332, "bond_order": 0.21, "charge": -0.25}, {"atoms": "Ge2–O1", "group": "OH", "length_ang": 1.815, "bond_order": 0.73, "charge": -0.9, "hydrogen_bonds_accepted": 1, "angle_from_the_leaving_atom": 172}, {"atoms": "Ge2–O3", "group": "OH", "length_ang": 1.813, "bond_order": 0.74, "charge": -0.88, "hydrogen_bonds_accepted": 0, "angle_from_the_leaving_atom": 79}, {"atoms": "Ge2–Si4", "group": "SiH₃", "length_ang": 2.383, "bond_order": 0.92, "charge": 0.4, "angle_from_the_leaving_atom": 76}, {"atoms": "Ge2–O13", "group": "OH", "length_ang": 1.844, "bond_order": 0.65, "charge": -0.81, "hydrogen_bonds_accepted": 2, "angle_from_the_leaving_atom": 79}], "other_imaginary_modes_counted_as_real_per_cm": ["64i", "16i"]}, {"point": "intermediate 2", "what": "an intermediate with the bond broken and a new group on the centre", "molecules": "GeSiH₆O₃ + C₂H₉N₂⁺ + SiH₃⁻ + 3 H₂O", "free_energy_at_25_C_kJ_per_mol": {"ωB97M-V": 87.1, "PBE0-D3(BJ)": 82.4, "r²SCAN-D4": 79.4, "LC-ωPBE-D3(BJ)": 96.6, "ωB97M-V in C-PCM": 86.2}, "energy_without_thermal_terms_by_ωB97M-V_kJ_per_mol": 19.5, "centre": "Ge2", "centre's_charge": 1.3, "centre's_neighbours": [{"atoms": "Ge2–Si5", "group": "SiH₃, which leaves", "length_ang": 4.142, "bond_order": 0, "charge": -0.28}, {"atoms": "Ge2–O1", "group": "OH", "length_ang": 1.818, "bond_order": 0.71, "charge": -0.84, "hydrogen_bonds_accepted": 2, "angle_from_the_leaving_atom": 49}, {"atoms": "Ge2–O3", "group": "OH", "length_ang": 1.79, "bond_order": 0.81, "charge": -0.89, "hydrogen_bonds_accepted": 0, "angle_from_the_leaving_atom": 147}, {"atoms": "Ge2–Si4", "group": "SiH₃", "length_ang": 2.391, "bond_order": 0.92, "charge": 0.41, "angle_from_the_leaving_atom": 70}, {"atoms": "Ge2–O13", "group": "OH", "length_ang": 1.8, "bond_order": 0.75, "charge": -0.89, "hydrogen_bonds_accepted": 1, "angle_from_the_leaving_atom": 103}]}, {"point": "saddle 3", "what": "Between the two ends of its descents, H14 moves from O1 to Si5.", "unstable_mode_per_cm": "1106i", "that_mode_mostly_changes": ["O1–H14", "Si5–H14"], "free_energy_at_25_C_kJ_per_mol": {"ωB97M-V": 93.5, "PBE0-D3(BJ)": 83.7, "r²SCAN-D4": 73.3, "LC-ωPBE-D3(BJ)": 97.5, "ωB97M-V in C-PCM": 90.9}, "energy_without_thermal_terms_by_ωB97M-V_kJ_per_mol": 36.9, "centre": "Ge2", "centre's_charge": 1.29, "centre's_neighbours": [{"atoms": "Ge2–Si5", "group": "SiH₃, which leaves", "length_ang": 4.105, "bond_order": 0, "charge": -0.04}, {"atoms": "Ge2–O1", "group": "OH", "length_ang": 1.788, "bond_order": 0.79, "charge": -0.9, "hydrogen_bonds_accepted": 2, "angle_from_the_leaving_atom": 44}, {"atoms": "Ge2–O3", "group": "OH", "length_ang": 1.8, "bond_order": 0.79, "charge": -0.9, "hydrogen_bonds_accepted": 0, "angle_from_the_leaving_atom": 145}, {"atoms": "Ge2–Si4", "group": "SiH₃", "length_ang": 2.392, "bond_order": 0.92, "charge": 0.4, "angle_from_the_leaving_atom": 74}, {"atoms": "Ge2–O13", "group": "OH", "length_ang": 1.811, "bond_order": 0.72, "charge": -0.89, "hydrogen_bonds_accepted": 1, "angle_from_the_leaving_atom": 106}], "other_changing_bonds": [{"atoms": "O1–H14", "length_ang": 1.216, "bond_order": 0.41}, {"atoms": "Si5–H14", "length_ang": 1.865, "bond_order": 0.52}]}, {"point": "the products' complex", "molecules": "GeSiH₆O₃ + C₂H₈N₂ + SiH₄ + 3 H₂O", "free_energy_at_25_C_kJ_per_mol": {"ωB97M-V": -12.1, "PBE0-D3(BJ)": -1.4, "r²SCAN-D4": -13.8, "LC-ωPBE-D3(BJ)": -6.7, "ωB97M-V in C-PCM": -19.1}, "energy_without_thermal_terms_by_ωB97M-V_kJ_per_mol": -66.8, "centre": "Ge2", "centre's_charge": 1.3, "centre's_neighbours": [{"atoms": "Ge2–Si5", "group": "SiH₄, which leaves", "length_ang": 4.278, "bond_order": 0, "charge": 0.57}, {"atoms": "Ge2–O1", "group": "OH", "length_ang": 1.796, "bond_order": 0.75, "charge": -0.86, "hydrogen_bonds_accepted": 1}, {"atoms": "Ge2–O3", "group": "OH", "length_ang": 1.799, "bond_order": 0.78, "charge": -0.9, "hydrogen_bonds_accepted": 0}, {"atoms": "Ge2–Si4", "group": "SiH₃", "length_ang": 2.392, "bond_order": 0.92, "charge": 0.41}, {"atoms": "Ge2–O13", "group": "OH", "length_ang": 1.799, "bond_order": 0.75, "charge": -0.89, "hydrogen_bonds_accepted": 1}]}], "barrier": {"at_25_C_kJ_per_mol": {"ωB97M-V": 93.7, "PBE0-D3(BJ)": 89.7, "r²SCAN-D4": 90.9, "LC-ωPBE-D3(BJ)": 103.2, "ωB97M-V in C-PCM": 90.9}, "range_over_the_methods_kJ_per_mol": 13.5, "that_range_as_percent_of_ωB97M-V's_barrier": 14, "by_ωB97M-V_it_runs": "from the separate reactants to saddle 2", "its_parts_by_ωB97M-V_kJ_per_mol": {"energy_in_a_vacuum": 54.2, "the_continuum": -19.2, "zero_point_energy": 6.8, "thermal_enthalpy": 1.0, "minus_T_times_entropy": 50.9}, "the_same_rise_by_the_structures'_B3LYP-D4_kJ_per_mol": 103.2}, "rates": [{"celsius": 25, "barrier_by_ωB97M-V_kJ_per_mol": 93.7, "log10_of_the_rate_per_second_with_1_mol_per_L_of_etchant": {"ωB97M-V": -3.6, "PBE0-D3(BJ)": -2.9, "r²SCAN-D4": -3.1, "LC-ωPBE-D3(BJ)": -5.3, "ωB97M-V in C-PCM": -3.1}, "log10_of_the_dilute_rate_constant_from_the_separate_reactants_by_ωB97M-V_L_per_mol_s": -3.6}, {"celsius": 80, "barrier_by_ωB97M-V_kJ_per_mol": 105.0, "log10_of_the_rate_per_second_with_1_mol_per_L_of_etchant": {"ωB97M-V": -2.7, "PBE0-D3(BJ)": -1.9, "r²SCAN-D4": -2.0, "LC-ωPBE-D3(BJ)": -3.9, "ωB97M-V in C-PCM": -2.3}}], "net_reaction": {"about": "That bond's reaction with the neutral reagent, between separate molecules in the continuum with no explicit water, each at 1 mol/L but for water, which is pure. Against eight measured equilibria, ωB97M-V's net reactions are 28 kJ/mol (109%) too favourable for the four in which HF replaces a borate's OH, and 6 (47%) off on average for the rest.", "smiles": "O + [OH][Ge]([OH])([SiH3])[SiH3] >> [OH][Ge]([OH])([OH])[SiH3] + [SiH4]", "free_energy_at_25_C_kJ_per_mol": {"ωB97M-V": -41.9, "PBE0-D3(BJ)": -27.2, "r²SCAN-D4": -40.2, "LC-ωPBE-D3(BJ)": -33.3, "CCSD(T)": -37.3, "ωB97M-V in C-PCM": -43.0}, "energy_without_thermal_terms_by_ωB97M-V_kJ_per_mol": -25.1}, "other_saddles_or_held_points": {"about": "These are the structures' own B3LYP-D4 energies, with no thermal terms, above the reactants' complex. None is on the paths above.", "list": [{"between": ["the reactants' complex", "an adduct"], "is_a_saddle": false, "energy_kJ_per_mol": 55.4, "changing_bonds_ang": ["Ge–N 4.31"]}]}, "starts_in_the_search": 9730, "series": ["Ge–SiH₃, with OH or SiH₃ on the centre, in which what changes is the number of SiH₃ groups on the centre", "Ge(SiH₃)–SiH₃, with H or OH on the centre, in which what changes is the number of OH groups on the centre", "Ge(SiH₃)–SiH₃, with OH or F on the centre, in which what changes is the number of F groups on the centre", "M(OH)₂ with two M′H₃ groups, one of which leaves, in which what changes is the elements M and M′", "Ge(SiH₃)(OH)₂–SiH₃ with each etchant"], "structures_ang": {"the separate cluster": ["O -0.869 -1.745 0.795", "Ge -0.064 -0.153 0.389", "O 0.074 0.758 1.970", "Si 2.197 -0.765 -0.128", "Si -1.464 1.079 -1.136", "H -1.830 -1.659 0.901", "H -0.764 1.171 2.234", "H 2.761 -1.532 1.010", "H 2.994 0.466 -0.354", "H 2.204 -1.599 -1.355", "H -0.835 2.392 -1.423", "H -1.609 0.303 -2.392", "H -2.795 1.282 -0.510"], "the reactants' complex": ["O -1.761 1.076 0.662", "Ge -0.346 1.417 1.755", "O 1.165 1.400 0.729", "Si -0.166 -0.341 3.392", "Si -0.602 3.723 2.357", "O -1.823 2.161 -1.829", "N -1.672 -1.499 -0.108", "C -0.853 -1.410 -1.326", "C -0.147 -2.698 -1.740", "N 0.823 -3.137 -0.720", "O 2.450 0.256 -2.535", "O 2.290 -0.984 0.006", "O 0.951 2.519 -1.760", "H -1.826 0.090 0.412", "H 1.518 0.496 0.530", "H 1.016 -0.089 4.254", "H -0.006 -1.644 2.698", "H -1.394 -0.369 4.225", "H 0.560 4.161 3.170", "H -1.850 3.895 3.140", "H -0.676 4.531 1.113", "H -1.823 1.781 -0.911", "H -2.068 1.417 -2.401", "H -2.513 -2.055 -0.273", "H -1.161 -1.961 0.648", "H -1.505 -1.076 -2.148", "H -0.102 -0.620 -1.176", "H -0.896 -3.482 -1.960", "H 0.406 -2.503 -2.672", "H 0.343 -3.547 0.084", "H 1.413 -3.882 -1.095", "H 1.906 1.058 -2.367", "H 2.461 -0.201 -1.666", "H 1.767 -1.830 -0.217", "H 3.084 -1.270 0.480", "H -0.016 2.425 -1.918", "H 1.053 2.193 -0.832"], "saddle 1": ["O 0.661 -0.892 0.861", "Ge 1.007 0.817 1.391", "O 0.718 0.424 3.247", "Si 3.336 1.361 1.334", "Si -0.791 2.383 1.187", "O -1.797 -0.295 3.865", "N -0.644 0.316 -2.283", "C -0.212 -0.742 -3.223", "C 0.132 -2.050 -2.527", "N 1.258 -1.918 -1.592", "O -3.079 -0.595 -0.748", "O -1.854 -1.659 1.426", "O 1.224 1.232 -0.885", "H 0.908 -1.132 -0.087", "H 1.336 -0.246 3.579", "H 3.953 1.337 2.688", "H 3.526 2.719 0.761", "H 4.047 0.376 0.478", "H -1.446 2.677 2.490", "H -1.816 1.853 0.253", "H -0.263 3.657 0.632", "H -0.860 -0.004 3.679", "H -2.307 0.526 3.927", "H -1.432 -0.013 -1.700", "H -1.002 1.117 -2.810", "H 0.664 -0.365 -3.775", "H -1.008 -0.937 -3.958", "H 0.334 -2.794 -3.320", "H -0.745 -2.411 -1.964", "H 1.542 -2.844 -1.267", "H 2.072 -1.527 -2.073", "H -2.684 -0.957 0.088", "H -3.459 0.258 -0.491", "H -1.994 -1.196 2.283", "H -0.914 -1.423 1.197", "H 0.288 0.770 -1.571", "H 1.301 2.175 -1.091"], "intermediate 1": ["O 0.761 -0.873 0.833", "Ge 1.072 0.885 1.258", "O 0.700 0.456 3.163", "Si 3.385 1.454 1.536", "Si -0.766 2.427 1.182", "O -1.780 -0.251 3.777", "N -0.713 0.291 -2.270", "C -0.306 -0.756 -3.244", "C 0.031 -2.080 -2.577", "N 1.182 -1.975 -1.672", "O -2.954 -0.646 -0.762", "O -1.731 -1.696 1.397", "O 1.318 1.194 -0.783", "H 0.940 -1.121 -0.121", "H 1.294 -0.234 3.495", "H 3.840 1.457 2.954", "H 3.650 2.805 0.969", "H 4.223 0.477 0.787", "H -1.351 2.753 2.511", "H -1.847 1.871 0.325", "H -0.311 3.700 0.558", "H -0.840 0.048 3.576", "H -2.305 0.563 3.803", "H -1.502 -0.039 -1.669", "H -1.052 1.122 -2.768", "H 0.558 -0.370 -3.806", "H -1.134 -0.905 -3.951", "H 0.195 -2.811 -3.390", "H -0.837 -2.433 -1.998", "H 1.423 -2.903 -1.319", "H 2.004 -1.647 -2.184", "H -2.558 -1.016 0.074", "H -3.447 0.138 -0.477", "H -1.910 -1.215 2.237", "H -0.794 -1.430 1.183", "H 0.103 0.625 -1.651", "H 1.461 2.133 -0.974"], "saddle 2": ["O -0.959 0.955 -0.968", "Ge -0.392 1.645 0.611", "O -1.740 2.841 0.812", "Si 1.893 2.318 0.535", "Si 0.228 2.777 3.683", "O -2.990 -1.341 1.089", "N -0.159 -1.771 -1.274", "C 0.593 -1.846 -2.553", "C 1.579 -0.696 -2.712", "N 0.898 0.590 -2.921", "O 1.265 -1.703 1.205", "O -2.444 -3.367 -0.675", "O -0.748 0.151 1.631", "H -0.255 0.955 -1.693", "H -1.606 3.275 1.673", "H 2.613 1.565 1.586", "H 1.952 3.776 0.781", "H 2.506 2.018 -0.790", "H 0.219 1.680 4.743", "H -0.655 3.779 4.416", "H 1.577 3.390 4.024", "H -2.192 -0.785 1.272", "H -3.641 -0.724 0.720", "H -0.625 -0.847 -1.150", "H 0.466 -1.881 -0.448", "H -0.138 -1.850 -3.375", "H 1.129 -2.804 -2.567", "H 2.255 -0.952 -3.546", "H 2.200 -0.616 -1.805", "H 1.583 1.348 -2.939", "H 0.438 0.598 -3.835", "H 0.563 -1.066 1.480", "H 1.152 -2.471 1.786", "H -2.683 -2.677 -0.006", "H -2.285 -4.173 -0.161", "H -0.903 -2.496 -1.196", "H -0.696 0.405 2.569"], "intermediate 2": ["O -0.197 1.265 -0.421", "Ge 1.588 1.196 -0.081", "O 1.896 2.385 1.221", "Si 2.928 1.610 -2.017", "Si -0.567 0.253 -3.490", "O -1.855 2.654 1.243", "N 0.534 -2.329 -0.677", "C -0.578 -2.964 0.041", "C -1.804 -2.073 0.153", "N -1.555 -0.817 0.915", "O -0.049 2.069 3.185", "O 0.395 -0.690 3.010", "O 1.856 -0.415 0.678", "H -0.376 1.044 -1.405", "H 1.259 2.293 1.971", "H 4.325 1.856 -1.578", "H 2.865 0.403 -2.872", "H 2.396 2.794 -2.729", "H 0.118 0.811 -4.733", "H -1.939 0.012 -4.114", "H -0.050 -1.180 -3.612", "H -1.308 2.193 0.559", "H -2.690 2.163 1.272", "H 0.229 -2.001 -1.599", "H 1.265 -3.022 -0.852", "H -0.916 -3.894 -0.451", "H -0.230 -3.242 1.049", "H -2.600 -2.623 0.673", "H -2.176 -1.783 -0.840", "H -2.441 -0.379 1.191", "H -1.032 -0.101 0.357", "H -0.806 2.319 2.595", "H -0.087 2.667 3.946", "H 0.212 0.250 3.228", "H -0.993 -0.963 1.784", "H 1.023 -0.624 2.250", "H 1.356 -1.137 0.152"], "saddle 3": ["O -0.191 1.063 -0.676", "Ge 1.529 1.197 -0.206", "O 1.745 2.626 0.867", "Si 3.017 1.342 -2.073", "Si -0.549 -0.299 -3.414", "O -1.939 2.719 0.519", "N 0.702 -2.436 -0.174", "C -0.441 -2.959 0.585", "C -1.694 -2.113 0.431", "N -1.536 -0.723 0.941", "O -0.355 2.612 2.715", "O 0.253 -0.095 3.107", "O 1.871 -0.222 0.867", "H -0.337 0.574 -1.779", "H 1.061 2.662 1.576", "H 4.395 1.610 -1.593", "H 2.972 0.043 -2.787", "H 2.569 2.432 -2.972", "H 0.104 0.267 -4.657", "H -1.959 -0.530 -3.916", "H -0.012 -1.716 -3.438", "H -2.773 2.229 0.569", "H -1.319 2.126 0.009", "H 0.455 -2.322 -1.160", "H 1.464 -3.118 -0.152", "H -0.717 -3.982 0.274", "H -0.159 -3.010 1.650", "H -2.513 -2.583 0.992", "H -1.996 -2.042 -0.624", "H -2.452 -0.279 1.067", "H -0.991 -0.099 0.283", "H -1.046 2.706 2.008", "H -0.497 3.344 3.335", "H 0.009 0.856 3.116", "H -1.038 -0.675 1.856", "H 0.928 -0.149 2.387", "H 1.439 -1.053 0.468"], "the products' complex": ["O -0.238 1.001 -0.504", "Ge 1.498 1.101 -0.057", "O 1.744 2.550 0.980", "Si 2.938 1.278 -1.958", "Si -0.759 -0.206 -3.448", "O -1.953 2.803 0.535", "N 0.847 -2.575 -0.027", "C -0.374 -3.108 0.597", "C -1.629 -2.324 0.237", "N -1.601 -0.928 0.701", "O -0.395 2.693 2.761", "O 0.264 -0.001 3.324", "O 1.811 -0.309 1.015", "H -0.125 1.126 -3.594", "H 1.046 2.636 1.672", "H 4.325 1.504 -1.484", "H 2.860 0.011 -2.722", "H 2.493 2.415 -2.799", "H -1.034 -0.747 -4.807", "H -2.042 -0.095 -2.717", "H 0.158 -1.135 -2.751", "H -1.312 2.204 0.065", "H -1.899 3.652 0.070", "H 0.718 -2.494 -1.039", "H 1.615 -3.237 0.104", "H -0.551 -4.160 0.309", "H -0.234 -3.095 1.692", "H -2.488 -2.873 0.663", "H -1.761 -2.323 -0.858", "H -2.540 -0.529 0.636", "H -0.710 0.193 -0.063", "H -1.060 2.829 2.039", "H -0.513 3.426 3.383", "H -0.025 0.929 3.217", "H -1.343 -0.885 1.691", "H 0.836 -0.154 2.537", "H 1.431 -1.171 0.603"]}, "run_times": ["search by a learned potential (OrbMol-v2) plus a model of solvation (37 atoms): 1,249 s on 32 vCPUs (AMD EPYC).", "convergence of saddles, with the descents to their ends, by B3LYP-D4 in C-PCM water, in PySCF, 6 runs (37 atoms): 212 to 2,253 s each on 16 vCPUs (AMD EPYC).", "relaxation of the lowest candidates by B3LYP-D4 in C-PCM water, in PySCF, 5 runs (37 atoms): 97 to 1,043 s each on 16 vCPUs (AMD EPYC).", "vibrations by B3LYP-D4 in C-PCM water, in PySCF, 7 runs (37 atoms): 1,277 to 2,741 s each on 32 vCPUs (AMD EPYC, Intel Xeon).", "def2-TZVPD single points in PySCF, in four functionals in SMD water, and in ωB97M-V also in C-PCM and a vacuum, 8 runs (37 atoms): 925 to 1,498 s each on 8 vCPUs (AMD EPYC).", "search by a learned potential (OrbMol-v2) plus a model of solvation, 3 runs (11 to 24 atoms): 35 to 1,442 s each on 16 vCPUs (AMD EPYC).", "relaxation of the lowest candidates by B3LYP-D4 in C-PCM water, in PySCF, 4 runs (3 to 13 atoms): 15 to 128 s each on 4 vCPUs (AMD EPYC).", "vibrations by B3LYP-D4 in C-PCM water, in PySCF, 2 runs (13 to 24 atoms): 110 to 399 s each on 16 vCPUs (AMD EPYC, Intel Xeon).", "relaxation of the lowest candidates by B3LYP-D4 in C-PCM water, in PySCF (24 atoms): 288 s on 8 vCPUs (Intel Xeon).", "search by a learned potential (OrbMol-v2) plus a model of solvation, 2 runs (3 to 5 atoms): 10 to 16 s each on 4 vCPUs (AMD EPYC).", "vibrations by B3LYP-D4 in C-PCM water, in PySCF, 3 runs (3 to 11 atoms): 7 to 236 s each on 4 vCPUs (AMD EPYC).", "def2-TZVPD single points in PySCF, in four functionals in SMD water, and in ωB97M-V also in C-PCM and a vacuum, 5 runs (3 to 24 atoms): 18 to 461 s each on 4 vCPUs (AMD EPYC)."]}